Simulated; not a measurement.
{"formula": "CaAsI", "space_group": "P2_1/m", "property": "orbital make-up of the electronic states", "method": {"name": "r²SCAN+rVV10, with Löwdin's projections of the states", "program": "our DFT code", "known_error": "In our tests on 61 crystals, our DFT code and VASP agreed within 0.05 eV on a centre and 1 point on a share nine times in ten, but another choice of orbitals often changes a share by 10 to 60% of itself, and typically moves a centre by 0.1 eV, or by 0.3 for an early metal's d and 0.7 for a metal's p."}, "notes": ["Our DFT code projects the states on free atoms' orbitals, made orthogonal by Löwdin's method, and our own script averages over energy, so counts and shares are approximate.", "A shell's centre is the mean energy of the middle 80% of its filled states, over all its element's atoms, and its marks are the means around their 10% and 90% points. Its count includes its share of the bonds, so a formally empty shell has one too.", "Energies are from the Fermi level, and states are counted down to −17 eV. A shell may have gaps between its marks, so its centre is a mean and needn't be a level. Weight in a distant band can pull a mark far out, and the centre too.", "Densities of states are of both spins, and are converged to about 5%, except beside narrow peaks and in dips. Those at the Fermi level are averaged over about 0.1 eV, so beside a steep edge they take in its tail.", "The rest of the states lies in shells that aren't named, such as most elements' outer s, or in no orbital, as between the atoms. Most metals' empty p shells aren't projected on, so their neighbours' counts and shares take in part of that weight.", "The empty d shell of Ca is projected on for the shares, and not for the counts.", "The d shell of Ca is wide enough to take in part of the neighbours' states, so its weight at the Fermi level can be too high.", "These states are calculated without spin–orbit coupling, which would split I 5p."], "caution": "The crystal's structure or ground state is in some doubt; see the notes after the results.", "values": {"filled_shells": {"As 4s": {"electrons_per_atom": 1.8, "centre_eV": -10.63, "lower_mark_eV": -12.9, "upper_mark_eV": -5.8}, "As 4p": {"electrons_per_atom": 3.8, "centre_eV": -2.78, "lower_mark_eV": null, "upper_mark_eV": -0.9}, "I 5p": {"electrons_per_atom": 5.7, "centre_eV": -3.49, "lower_mark_eV": -4.7, "upper_mark_eV": -2.4}}, "states_at_the_fermi_level_per_eV_per_atom": 0.065, "mean_states_per_eV_per_atom_in_ranges_from_the_fermi_level": {"−1.5 to 0 eV": 0.24, "−0.3 to 0 eV": 0.14, "0 to 0.3 eV": 0.028, "0 to 1.5 eV": 0.12}, "shares_at_the_fermi_level_percent": {"As 4p": 56, "Ca 3d": 39, "As 4s": 2, "I 5p": 1, "the rest": 2}, "states_at_the_fermi_level_per_eV_per_atom_of_its_element": {"Ca 3d": 0.076, "As 4s": 0.005, "As 4p": 0.11, "I 5p": 0.002}}, "structure": {"cell": {"a": 4.082, "b": 3.962, "c": 10.727, "beta": 91.37}, "sites": [["Ca", "2e", 0.2299, 0.25, 0.2153], ["As", "2e", 0.7009, 0.25, 0.0046], ["I", "2e", 0.2595, 0.25, 0.6469]], "relaxed_in": "r²SCAN+rVV10", "starting_structure": "a calculated one from the Alexandria database"}, "ground_state": {"method": "r²SCAN+rVV10", "program": "our DFT code", "energy_above_hull_meV_per_atom": 13, "magnetic_order": "none"}, "notes_on_the_results": {"notes": ["Part of As 4p lies far down, among the s bands, which pull its lower mark down to −6.7 eV, so that isn't given as a value.", "Within 1.5 eV of the Fermi level the density of states, per eV and atom and averaged over about 0.1 eV, is highest (0.40) at −1.15 eV. Within 1.5 eV of the Fermi level it is lowest (0.031) at +0.10 eV.", "The remaining notes are on the crystal's structure and ground state.", "The ground state's bands, in r²SCAN+rVV10, touch or overlap only slightly, and that functional can close a real gap."]}, "run_times": {"this_property": ["Our DFT code, r²SCAN+rVV10 single point with density of states, 2 runs (6 atoms, 168 k-points, 1,632-point k-mesh for the density of states): 29 to 45 s each on 16 vCPUs (Intel Xeon).", "Of these, the runs added for the analysis of the shells (methods run: r²SCAN+rVV10) used 7.7 vCPU-minutes.", "Of these, the runs added for the analysis of the Fermi level (methods run: r²SCAN+rVV10) used 12 vCPU-minutes.", "A calculation may also rest on runs that weren't added for it."]}}